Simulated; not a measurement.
{"formula": "Ca2ScPuO6", "space_group": "P2_1/c", "property": "magnetic ground state among collinear orders", "method": {"name": "r²SCAN+U (U = 1 eV on Pu)", "program": "dft", "known_error": "Our tests don't give its error for the magnetic order of a compound of Np or Pu, and it can choose the wrong order, or give one to a crystal that really has none."}, "notes": ["The moments are spins alone, and a site's is that within a sphere whose radius is about 0.4 of its atom's shortest bond.", "A label such as O1 counts that element's sites, in the structure's order.", "The values with spin–orbit coupling rest on a further run, with no atom moved and the spins started along c. All the others leave it out. A small change in an actinide's spin doesn't show that the coupling matters little.", "The moments on plutonium are the spins alone, without the orbital moment, which opposes the spin and is usually as large or larger. The real moments on plutonium, and their order, may be quite different, or they may vanish."], "caution": "Some of these results are doubtful; see the notes after them.", "structure": {"cell": {"a": 5.611, "b": 5.811, "c": 9.806, "beta": 124.5}, "sites": [["Ca", "4e", 0.2335, 0.054, 0.7491], ["Sc", "2a", 0, 0, 0], ["Pu", "2d", 0.5, 0, 0.5], ["O", "4e", 0.1353, 0.2, 0.44], ["O", "4e", 0.24, 0.6987, 0.4385], ["O", "4e", 0.3622, 0.0476, 0.2482]], "relaxed_in": "r²SCAN+U (U = 1 eV on Pu)", "starting_structure": "a calculated one from the Alexandria database"}, "values": {"magnetic_order": "ferromagnetic", "kind_of_order_is_decided_in_this_method": false, "net_moment_μB_per_formula_unit": 3.0, "magnetisation_T": 0.27, "site_moments_μB": {"Pu": 2.75, "O1": -0.03}, "with_spin_orbit": {"sizes_of_spin_moments_μB": {"Pu": 2.58}, "net_spin_moment_μB_per_formula_unit": 2.84}, "without_it_on_the_same_k_points": {"sizes_of_spin_moments_μB": {"Pu": 2.75}, "net_spin_moment_μB_per_formula_unit": 3.0}, "list_of_orders": [{"order": "spins opposed in all of the Pu–Pu pairs at 5.61 Å, none at 5.70 Å and none at 5.81 Å", "energy_meV_per_magnetic_atom": -0.4}, {"order": "spins opposed in all of the Pu–Pu pairs at 5.61 Å, all at 5.70 Å and none at 5.81 Å", "energy_meV_per_magnetic_atom": -0.2}, {"order": "spins opposed in none of the Pu–Pu pairs at 5.61 Å, half at 5.70 Å and none at 5.81 Å", "energy_meV_per_magnetic_atom": -0.1}, {"order": "spins opposed in none of the Pu–Pu pairs at 5.61 Å, half at 5.70 Å and all at 5.81 Å", "energy_meV_per_magnetic_atom": -0.1}, {"order": "parallel spins", "energy_meV_per_magnetic_atom": 0}]}, "ground_state": {"method": "r²SCAN+U", "program": "dft", "energy_above_hull_meV_per_atom": 21}, "notes_on_the_results": {"notes": ["By their coarse meshes of k-points, the list's energies can be several meV off.", "The lowest orders that were compared lie within 1 meV per magnetic atom of each other, so in this method the crystal would order only below about 10 K, if at all, unless other pairs of spins couple more strongly.", "The magnetic order is undecided, since the lowest states are too close to rank with confidence. One of them has opposed spins and no net moment, and the values are for another.", "No state is clearly lower than this one, of those found from nine collinear starts. The list's distances and energies, per Pu, are from rougher runs with fewer k-points, on the structure relaxed from parallel spins. With the full k-points, and relaxed only where that promised a gain, the best other state lies 0.1 meV per Pu lower. That is so slight that parallel spins are shown by convention. The gap depends on the order: in r²SCAN+U and on the same k-points, another state, with opposed spins and no net moment, has a gap that is 0.14 eV wider. The list leaves out further states, from 0.0 up.", "The electrons with a U may settle in several states, and this is the lowest that a search found in this cell."]}}